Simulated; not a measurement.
{"formula": "PbHg2UO6", "space_group": "R-3", "property": "refractive index and optical absorption", "method": {"name": "r²SCAN by independent particles, moved to HSE06's gap, without excitons, local fields, phonons or spin–orbit coupling", "program": "dft", "known_error": "In our tests on 54 crystals with direct gaps over 1.2 eV, it missed the refractive index measured below the gap by 3% on average, while Abbe numbers were about a quarter too high, and absorption near the edge was often only half the measured."}, "notes": ["The onsets share the error of HSE06's gap. In our three tests on gaps that end in an empty f level, HSE06 without spin–orbit coupling lay 0 to 1.1 eV above the measured optical gap.", "Coordinates of k are in the reciprocal axes of the conventional cell.", "The remaining notes are on the crystal's structure and ground state.", "Where empty 5f levels set the gap, that in r²SCAN can be far narrower than a hybrid functional's, and we haven't tested it against measurement.", "With spin–orbit coupling a gap in r²SCAN is usually too narrow, so it needn't be nearer the real one than the gap without."], "caution": "Some of these results are doubtful; see the notes after them.", "structure": {"cell": {"a": 5.974, "c": 15.273}, "sites": [["Pb", "3a", 0, 0, 0], ["Hg", "6c", 0, 0, 0.2596], ["U", "3b", 0, 0, 0.5], ["O", "18f", 0.0075, 0.2882, 0.5802]], "relaxed_in": "r²SCAN", "starting_structure": "a calculated one from the Alexandria database"}, "values": {"refractive_index_at_long_wavelengths": 2.35, "electronic_permittivity": 5.51, "refractive_index_at_589_nm": 2.47, "refractive_index_at_589_nm_by_polarisation": {"across c": 2.51, "along c": 2.4}, "birefringence_at_long_wavelengths": 0.106, "birefringence_at_589_nm": 0.111, "abbe_number": 13, "onset_of_direct_absorption_at_1_per_μm_eV": 3.27, "onset_above_band_gap_eV": 0.63, "onset_of_direct_absorption_at_10_per_μm_eV": 3.49, "direct_absorption_at_589_nm_per_μm": 0, "efficiency_of_an_ideal_solar_cell_0.5_μm_thick_by_direct_absorption_percent": 3.4}, "ground_state": {"method": "r²SCAN", "program": "dft", "energy_above_hull_meV_per_atom": 91, "magnetic_order": "none"}, "notes_on_the_results": {"notes": ["Every transition is moved up by 1.31 eV, which makes the least direct gap 2.89 eV, as in HSE06. The band gap in HSE06 is 2.64 eV, and without phonons nothing is absorbed between the two.", "The transition across r²SCAN's least direct gap, at the zone-boundary point k = (0.5, 0, 0.5), is forbidden or nearly so: its Kane energy 2|p|²/m is under 0.01 eV. No transition at that point up to 3.0 eV higher has a mean Kane energy of 1 eV.", "Direct absorption that is under 1 per μm, but can still matter in a thick piece, begins at the least direct gap of 2.89 eV.", "Some polarisation reaches 1 per μm at 2.97 eV, and each has done so by 3.25 eV. But they don't all reach it at once until 3.42 eV. By axis, it is first reached at 2.97 eV across c and 3.24 eV along c.", "Up to 10 eV, the mean ε₂, smoothed by 0.1 eV, has peaks of 5.8 at 4.2 eV, 5.6 at 5.0 eV, 5.2 at 6.0 eV and 5.6 at 6.7 eV.", "Sunlight (AM1.5G) offers 4.6 mA/cm² above the band gap of 2.64 eV, of which a film 500 nm thick on a mirror, with no reflection at its front, absorbs 1.6 by direct transitions. With only the radiative loss of a perfect absorber with that gap, a film's efficiency would be 3.4%.", "With an empty 5f shell, the real absorption can begin far under HSE06's gap. UO₃'s begins about 1 eV under it (Wei et al., Chem. Sci. 16, 6744, 2025), and uranyl salts absorb from 2.5 eV (Skrodzki et al., Sci. Rep. 8, 11629, 2018), though our HSE06 gives UO₂F₂ a gap of 5.0 eV. If p, d or f levels of Pb, Hg and uranium form a band edge, spin–orbit coupling mixes them, which can brighten a weak or forbidden transition, though not one that parity forbids, and can shrink the spread between polarisations. r²SCAN misplaces the f levels of uranium, so the transitions from or to them are unreliable.", "Spin–orbit coupling, which is left out, narrows the least direct gap by 0.16 eV, and may move the onsets by as much. The Abbe number would be lower, with the edge so near to blue light."]}, "run_times": {"this_property": ["HSE06 single point with band energies (10 atoms, 4×4×4 k-mesh, bands at 1 k-point): 38 s on 16 vCPUs (Intel Xeon).", "r²SCAN single point with independent-particle optics (10 atoms, 5×5×5 k-mesh, 97 bands, k·p interpolation between the k-points): 52 s on 4 vCPUs (Intel Xeon).", "r²SCAN single point with independent-particle optics (10 atoms, 5×5×5 k-mesh, 1 k-point for the optics, 28 empty bands): 19 s on 4 vCPUs (Intel Xeon).", "Together these used 15 vCPU-minutes."]}}